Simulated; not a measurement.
{"formula": "PbMnCl6", "space_group": "R-3m", "property": "refractive index and optical absorption", "method": {"name": "r²SCAN+U+rVV10 by independent particles, moved to HSE06's gap, without excitons, local fields, phonons or spin–orbit coupling", "program": "dft", "known_error": "We have no test on magnets, and in our tests on 54 other crystals with direct gaps over 1.2 eV, it missed the refractive index measured below the gap by 3% on average."}, "notes": ["In a magnet one shift for all transitions is crude, and those within an ion's own shell, which colour many such crystals, are missing. Local fields would lower the index and the absorption most for light polarised perpendicular to its chains. If p, d or f levels of Pb form a band edge, spin–orbit coupling mixes them, which can brighten a weak or forbidden transition, though not one that parity forbids, and can shrink the spread between polarisations.", "The onsets share the error of HSE06's gap. In our tests on 44 magnetic insulators of 3d metals, HSE06 missed the measured gap, mostly an edge of absorption, by 0.7 eV on average, and was usually too wide.", "The remaining notes are on the crystal's structure and ground state.", "In our tests on five chlorides and bromides, the gap in r²SCAN with a U was up to 1.5 eV too narrow.", "r²SCAN+U+rVV10 can choose the wrong magnetic order, or give one to a crystal that really has none."], "caution": "Some of these results are doubtful; see the notes after them.", "structure": {"cell": {"a": 9.792, "c": 7.367}, "sites": [["Pb", "3a", 0, 0, 0], ["Mn", "3b", 0, 0, 0.5], ["Cl", "18h", 0.1089, 0.8911, 0.6814]], "relaxed_in": "r²SCAN+U+rVV10 (U = 1.7 eV on Mn)", "starting_structure": "a calculated one, made by putting other elements into a structure from the Materials Project or the Crystallography Open Database and relaxing it with the learned potential PET-OMat"}, "values": {"refractive_index_at_long_wavelengths": 2.32, "electronic_permittivity": 5.4, "refractive_index_at_589_nm": 2.89, "refractive_index_at_589_nm_by_polarisation": {"across c": 2.78, "along c": 3.1}, "birefringence_at_long_wavelengths": 0.256, "birefringence_at_589_nm": 0.318, "abbe_number": null, "onset_of_direct_absorption_at_1_per_μm_eV": 2.1, "onset_above_band_gap_eV": 0.13, "onset_of_direct_absorption_at_10_per_μm_eV": 2.3, "direct_absorption_at_589_nm_per_μm": 1.0, "efficiency_of_an_ideal_solar_cell_0.5_μm_thick_by_direct_absorption_percent": 19.1}, "ground_state": {"method": "r²SCAN+U+rVV10", "program": "dft", "energy_above_hull_meV_per_atom": 85, "magnetic_order": "antiferromagnetic"}, "notes_on_the_results": {"notes": ["Every transition is moved up by 0.78 eV, which makes the least direct gap 1.97 eV, as in HSE06. That is also its band gap.", "The transition across r²SCAN+U+rVV10's least direct gap is forbidden or nearly so: its Kane energy 2|p|²/m is under 0.01 eV. The first transition at that point whose mean Kane energy is 1 eV or more lies 0.52 eV higher.", "Some polarisation reaches 1 per μm at 2.08 eV, and at 2.24 eV all of them do, a spread of 0.15 eV. By axis, it is first reached at 2.08 eV across c and 2.24 eV along c.", "Up to 9 eV, the mean ε₂, smoothed by 0.1 eV, has 5 peaks, of which the lowest in energy and the most prominent are 6.8 at 2.6 eV, 7.3 at 4.5 eV, 3.8 at 5.2 eV and 4.6 at 6.5 eV.", "Light of 589 nm lies above the direct gap, so the index there is the real part of a complex one, which we haven't tested and which can change fast with the wavelength. The mean index rises by 0.5478 from 656 to 486 nm, for an Abbe number of 3.5, which doesn't count, since the crystal absorbs at or near those wavelengths.", "Sunlight (AM1.5G) offers 15.2 mA/cm² above the band gap of 1.97 eV, of which a film 500 nm thick on a mirror, with no reflection at its front, absorbs 12.5. With only the radiative loss of a perfect absorber with that gap, a film's efficiency would be 19.1%.", "The remaining notes are on the crystal's structure and ground state.", "Another structure of this formula, one built by analogy with a form of BaMnCl₆, in space group C2/c, lies 70 meV per atom below the crystal."]}, "run_times": {"this_property": ["HSE06 single point with band energies (32 atoms, 16 k-points, bands at 3 k-points, spin-polarised): 2.1 min on 32 vCPUs (AMD EPYC).", "r²SCAN+U+rVV10 single point with independent-particle optics (32 atoms, 4×4×4 k-mesh, 309 bands, k·p interpolation between the k-points, spin-polarised): 4.5 min on 16 vCPUs (Intel Xeon).", "r²SCAN+U+rVV10 single point with independent-particle optics (32 atoms, 4×4×4 k-mesh, 1 k-point for the optics, 68 empty bands, spin-polarised): 71 s on 16 vCPUs (Intel Xeon).", "Together these used 2.6 vCPU-hours."]}}